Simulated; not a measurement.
{"material": "amorphous SiO₂/largely crystalline HfO₂ with an oxide layer of 75% Zr and 25% Nd", "family": "dipole layers between amorphous silica and largely crystalline hafnia", "design": {"dopant": "Zr", "codopant": "Nd", "share": 25}, "added_cations_1e14_per_cm2": {"Nd": 1.81, "Zr": 5.44}, "method": "Learned potentials made this structure. NEP89 quenched the two films, and PET-MAD relaxed them, and then, with every mass set to 25 u, melted the middle of the stack at 5000 K, held it at 3200 K for 4.5 ps, cooled it to 1400 K in 9 ps and then to 100 K, and relaxed it. r²SCAN in our DFT code at 500 eV (PAW, Γ point, dipole correction) then relaxed it for up to 12 steps, towards 0.12 eV/Å. Atoms tagged 0 stayed where the potentials put them, and those tagged 2 moved as one body. The undoped stacks' and crystalline oxides' values were calculated beforehand in our DFT code, with the same PAW files. A threshold shift is the vacuum step of a blank, which is the same stack with a layer of HfO₂, less this stack's. The learned potential is poor for open 4f shells, so it melted La in place of Nd, and only the DFT relaxation tells the two apart. There Nd is trivalent, with its 4f electrons held in the core, so their levels are left out of the gap.", "check_against_measurements": "This method missed its check: for six elements, differences between mean shifts were 0.32 V off, where 0.25 was allowed and predicting no change gives 0.44. That supports a large change's direction, and not its size. The other quantities are unchecked. No measured shift was compared for Nd. No measured shift was compared for Zr.", "limits": "There is no silicon channel, gate metal or fixed charge, and the layer was put at the interface by hand. The potentials have no explicit long-range electrostatics. PET-MAD's energies favour large dipoles more than r²SCAN's do, so it probably exaggerates differences between layers. The slab's free faces can set its gap. The melt's height is fixed by an assumed volume for each oxide, which the added thickness mostly repeats.", "note": "This is one small glass. Its step scatters from glass to glass by 0.6 to 1.2 V, depending on the layer, so only the mean of many is a prediction. A state's shares are as our DFT code divides it among the atoms, and another division would give other shares.", "caution": "Some of these results are doubtful; see the notes after them.", "zero_of_the_shifts": "The blank only adds HfO₂ to HfO₂, which should shift nothing, yet its vacuum step lies 0.26 ± 0.05 V from that of the stack with no layer, for an unknown cause. So the zero of these shifts is unsure by about that much, and those from the blank were mostly more negative than the measured ones. This layer's mean shift is negative from the blank and positive from the stack with no layer, so the calculation doesn't show which way it moves a threshold.", "threshold_shift_of_all_cells_V": {"mean": -0.208, "standard_error": 0.073, "cells": 128, "mean_from_the_stack_with_no_layer": 0.056}, "r2SCAN": {"vacuum_step_hafnia_less_silica_eV": -3.012, "slab_gap_eV": 3.249, "highest_filled_state_shares": {"O": 0.95, "Si": 0.03, "Hf": 0.0, "Zr": 0.0, "Nd": 0.02}, "lowest_empty_state_shares": {"O": 0.39, "Si": 0.0, "Hf": 0.6, "Zr": 0.0, "Nd": 0.0}, "threshold_shift_V": 1.42, "largest_force_left_eV_per_angstrom": 0.059, "dopants": {"Nd": {"effective_coordination_number": 4.66, "oxygen_bond_angstrom": 2.366, "share_of_its_oxygens_on_Si": 0.64, "share_of_its_oxygens_on_Hf": 0.18}, "Zr": {"effective_coordination_number": 4.66, "oxygen_bond_angstrom": 2.04, "share_of_its_oxygens_on_Si": 0.58, "share_of_its_oxygens_on_Hf": 0.29}}, "Si_O_Si_bridges": 38, "oxygens_on_one_Si": 20, "O_O_bonds": 0}, "structure_from_the_learned_potentials": {"cell_angstrom": [10.5, 10.5, 29.0], "elements": "O O O Si O Si O Si O O O Si Si O Si O Si O O Si O O O Si Si O O O Si Si O Si O Si O Si O Si O Si O O Si O Si O O O O Si O O O O O O O O O O Si O Si O Si O O O O O Si O O O O O Hf O Hf Hf Hf Hf O O O O Hf O O Hf O O Hf O O Hf O O Hf O O O Hf O O O O Hf O Hf Hf O O O Hf O Hf O Hf O Hf O O Hf O O O O O O O O O O Hf Hf O Hf O Hf O O Hf O Zr Zr Zr O O O Nd O O Zr O O O O O Nd O O Zr O O O Zr", "tags": "00010110010111000001011011011100011010101001101101001010110000110101000111112111221121212222221222112111212122122211121211122221211211212212211211111111111111111111111", "positions_angstrom": [[5.747, 2.725, 7.511], [1.735, 3.892, 5.542], [0.318, 4.396, 7.689], [6.291, 3.046, 8.967], [6.294, 5.914, 7.371], [3.983, 4.697, 10.426], [5.147, 3.779, 9.805], [0.259, 4.372, 6.061], [9.318, 0.576, 5.28], [8.052, 2.345, 11.88], [5.131, 6.697, 5.275], [8.324, 2.475, 15.111], [1.155, 4.92, 9.039], [9.156, 3.472, 14.104], [8.843, 1.992, 5.941], [10.344, 5.91, 5.658], [7.461, 5.685, 8.473], [9.013, 8.357, 5.92], [1.593, 8.544, 7.644], [5.859, 7.304, 10.534], [6.5, 4.325, 5.32], [5.475, 8.682, 9.746], [8.772, 2.991, 16.552], [5.953, 2.95, 5.922], [1.532, 7.918, 9.112], [4.609, 6.242, 10.495], [3.918, 0.04, 8.507], [0.204, 4.885, 10.352], [0.575, 5.863, 16.33], [4.148, 8.944, 8.861], [9.634, 3.344, 5.451], [9.035, 6.769, 6.122], [1.346, 0.962, 8.313], [1.776, 1.702, 14.263], [5.987, 10.188, 13.761], [6.416, 5.857, 5.741], [1.65, 6.388, 8.661], [2.049, 9.017, 6.162], [7.317, 10.304, 11.469], [10.226, 0.905, 8.344], [1.989, 6.235, 12.49], [4.352, 7.884, 7.614], [3.193, 3.701, 6.27], [2.624, 4.328, 9.568], [6.981, 1.384, 11.204], [0.735, 9.336, 5.304], [2.892, 8.499, 9.796], [3.757, 4.258, 11.953], [9.304, 1.963, 7.51], [6.914, 9.292, 12.652], [8.743, 6.346, 7.695], [9.842, 10.011, 7.617], [5.618, 8.982, 16.127], [4.4, 3.028, 5.357], [7.126, 6.543, 9.827], [3.531, 5.275, 6.751], [6.78, 1.669, 9.63], [0.553, 0.809, 13.628], [7.236, 1.981, 5.606], [2.794, 10.474, 6.269], [9.833, 9.723, 6.017], [7.792, 6.409, 5.167], [8.995, 5.126, 14.108], [6.298, 7.909, 12.022], [3.943, 6.858, 6.377], [9.946, 1.25, 9.9], [7.516, 4.09, 8.79], [9.505, 5.529, 12.65], [2.828, 7.73, 5.564], [3.059, 2.506, 7.392], [2.815, 0.906, 7.622], [3.798, 10.418, 17.729], [2.088, 0.265, 19.651], [1.5, 9.415, 15.731], [0.565, 4.403, 17.063], [0.429, 6.964, 17.557], [0.365, 5.567, 23.403], [1.733, 1.704, 15.898], [9.331, 3.682, 18.302], [0.193, 0.979, 19.827], [2.116, 8.232, 22.298], [7.364, 5.568, 23.403], [4.41, 6.094, 14.415], [7.236, 7.952, 18.179], [7.366, 6.82, 21.819], [5.602, 0.214, 19.647], [9.114, 8.231, 22.301], [5.486, 2.679, 20.237], [7.363, 4.096, 22.015], [5.612, 2.98, 22.305], [0.364, 9.346, 22.015], [9.113, 4.42, 23.83], [7.366, 0.316, 23.409], [7.362, 1.57, 21.827], [6.688, 2.639, 14.86], [0.365, 0.315, 23.409], [5.619, 9.668, 23.83], [2.114, 4.418, 23.832], [1.987, 3.71, 18.478], [0.21, 10.009, 18.215], [7.367, 9.349, 22.012], [5.555, 8.059, 20.127], [7.342, 6.703, 19.709], [8.722, 5.491, 18.968], [5.609, 1.612, 23.781], [3.43, 5.106, 18.697], [2.113, 6.86, 23.77], [0.33, 6.71, 19.569], [5.614, 6.863, 23.773], [3.863, 5.568, 23.401], [8.854, 9.253, 18.203], [3.861, 4.095, 22.013], [9.112, 9.667, 23.833], [9.116, 1.61, 23.781], [3.931, 6.785, 19.667], [0.67, 4.807, 19.533], [5.494, 9.234, 18.176], [2.112, 1.608, 23.784], [7.301, 9.842, 15.479], [5.612, 4.422, 23.827], [3.808, 1.268, 19.703], [1.592, 3.195, 13.622], [5.724, 5.508, 19.772], [2.112, 2.978, 22.308], [0.364, 6.819, 21.818], [3.865, 6.82, 21.817], [2.117, 9.666, 23.828], [0.496, 2.183, 18.288], [9.117, 6.861, 23.775], [9.175, 7.933, 20.014], [2.087, 7.592, 20.086], [0.364, 1.568, 21.826], [7.214, 3.054, 18.484], [2.253, 2.76, 20.237], [9.112, 2.98, 22.306], [5.34, 3.966, 18.546], [3.861, 1.569, 21.826], [5.617, 8.232, 22.298], [9.161, 2.626, 20.119], [3.867, 0.315, 23.408], [3.869, 9.348, 22.014], [7.292, 0.006, 17.6], [7.238, 1.468, 19.695], [0.364, 4.095, 22.016], [1.865, 0.223, 17.226], [5.035, 1.654, 13.736], [5.776, 4.723, 15.012], [4.289, 3.433, 14.455], [5.526, 1.714, 11.903], [9.823, 5.874, 15.299], [3.502, 7.852, 15.628], [3.19, 0.982, 13.85], [1.963, 6.012, 15.498], [10.284, 9.609, 14.445], [5.764, 4.964, 16.912], [8.11, 8.975, 13.735], [4.103, 7.727, 17.923], [0.342, 8.015, 10.177], [8.806, 0.116, 19.769], [10.166, 2.752, 11.56], [3.794, 2.604, 18.141], [7.448, 5.471, 14.318], [2.856, 4.849, 13.613], [9.044, 9.05, 16.158], [0.218, 8.282, 13.183], [8.579, 0.885, 14.913], [0.302, 6.802, 11.79]]}, "structure_after_r2SCAN": {"cell_angstrom": [10.5, 10.5, 29.0], "elements": "O O O Si O Si O Si O O O Si Si O Si O Si O O Si O O O Si Si O O O Si Si O Si O Si O Si O Si O Si O O Si O Si O O O O Si O O O O O O O O O O Si O Si O Si O O O O O Si O O O O O Hf O Hf Hf Hf Hf O O O O Hf O O Hf O O Hf O O Hf O O Hf O O O Hf O O O O Hf O Hf Hf O O O Hf O Hf O Hf O Hf O O Hf O O O O O O O O O O Hf Hf O Hf O Hf O O Hf O Zr Zr Zr O O O Nd O O Zr O O O O O Nd O O Zr O O O Zr", "tags": "00010110010111000001011011011100011010101001101101001010110000110101000111112111221121212222221222112111212122122211121211122221211211212212211211111111111111111111111", "positions_angstrom": [[5.747, 2.725, 7.511], [1.735, 3.892, 5.542], [0.318, 4.396, 7.689], [6.317, 3.0, 8.962], [6.294, 5.914, 7.371], [3.935, 4.54, 10.387], [5.17, 3.649, 9.872], [0.259, 4.372, 6.061], [9.318, 0.576, 5.28], [7.817, 2.066, 11.905], [5.131, 6.697, 5.275], [7.927, 2.081, 14.922], [1.181, 4.844, 9.011], [8.889, 3.05, 14.006], [8.843, 1.992, 5.941], [10.344, 5.91, 5.658], [7.461, 5.685, 8.473], [9.013, 8.357, 5.92], [1.593, 8.544, 7.644], [5.718, 7.173, 10.458], [6.5, 4.325, 5.32], [5.411, 8.597, 9.736], [8.187, 2.707, 16.37], [5.953, 2.95, 5.922], [1.519, 7.864, 9.104], [4.497, 6.097, 10.391], [3.918, 0.04, 8.507], [0.19, 4.736, 10.3], [0.143, 5.301, 16.207], [4.104, 8.939, 8.849], [9.634, 3.344, 5.451], [9.035, 6.769, 6.122], [1.346, 0.962, 8.313], [1.413, 1.282, 14.111], [5.654, 9.923, 13.65], [6.416, 5.857, 5.741], [1.708, 6.324, 8.7], [2.049, 9.017, 6.162], [7.107, 10.07, 11.386], [10.226, 0.905, 8.344], [1.699, 5.991, 12.536], [4.352, 7.884, 7.614], [3.193, 3.701, 6.27], [2.616, 4.184, 9.489], [6.795, 1.161, 11.108], [0.735, 9.336, 5.304], [2.849, 8.498, 9.795], [3.602, 4.103, 11.906], [9.304, 1.963, 7.51], [6.619, 9.081, 12.548], [8.743, 6.346, 7.695], [9.842, 10.011, 7.617], [5.179, 8.438, 15.95], [4.4, 3.028, 5.357], [7.074, 6.494, 9.837], [3.531, 5.275, 6.751], [6.79, 1.576, 9.547], [0.152, 0.407, 13.55], [7.236, 1.981, 5.606], [2.794, 10.474, 6.269], [9.833, 9.723, 6.017], [7.792, 6.409, 5.167], [8.662, 4.696, 13.93], [6.012, 7.686, 11.993], [3.943, 6.858, 6.377], [9.914, 1.201, 9.894], [7.516, 4.09, 8.79], [9.282, 5.069, 12.495], [2.828, 7.73, 5.564], [3.059, 2.506, 7.392], [2.815, 0.906, 7.622], [3.261, 9.663, 17.539], [1.561, -0.502, 19.464], [1.05, 8.892, 15.56], [0.146, 3.797, 16.844], [-0.15, 6.33, 17.48], [-0.202, 4.721, 23.219], [1.411, 1.23, 15.756], [8.813, 2.999, 18.176], [-0.317, 0.263, 19.618], [1.548, 7.386, 22.114], [6.796, 4.722, 23.219], [4.04, 5.677, 14.417], [6.721, 7.25, 18.004], [6.798, 5.974, 21.635], [5.047, -0.576, 19.493], [8.547, 7.385, 22.117], [4.936, 1.888, 20.048], [6.795, 3.25, 21.831], [5.044, 2.134, 22.121], [-0.204, 8.501, 21.831], [8.545, 3.574, 23.646], [6.798, -0.53, 23.225], [6.795, 0.724, 21.643], [6.319, 2.241, 14.57], [-0.203, -0.531, 23.225], [5.051, 8.823, 23.646], [1.547, 3.572, 23.649], [1.472, 2.95, 18.216], [-0.304, 9.37, 17.988], [6.799, 8.503, 21.828], [5.003, 7.27, 19.953], [6.767, 5.972, 19.518], [8.2, 4.771, 18.87], [5.042, 0.766, 23.598], [2.902, 4.334, 18.501], [1.545, 6.014, 23.587], [-0.253, 5.886, 19.442], [5.046, 6.017, 23.589], [3.295, 4.722, 23.217], [8.403, 8.504, 18.052], [3.293, 3.249, 21.829], [8.545, 8.821, 23.649], [8.548, 0.764, 23.598], [3.377, 6.019, 19.448], [0.097, 3.984, 19.314], [4.987, 8.501, 17.995], [1.544, 0.762, 23.6], [6.855, 9.433, 15.409], [5.044, 3.576, 23.643], [3.276, 0.498, 19.525], [1.26, 2.792, 13.458], [5.179, 4.736, 19.593], [1.544, 2.132, 22.124], [-0.204, 5.974, 21.634], [3.297, 5.974, 21.634], [1.549, 8.82, 23.644], [-0.059, 1.464, 18.031], [8.549, 6.015, 23.591], [8.619, 7.157, 19.873], [1.531, 6.766, 19.923], [-0.204, 0.722, 21.642], [6.704, 2.26, 18.332], [1.665, 1.971, 20.024], [8.545, 2.134, 22.123], [4.832, 3.195, 18.362], [3.294, 0.723, 21.642], [5.049, 7.386, 22.115], [8.626, 1.844, 19.947], [3.299, -0.531, 23.224], [3.301, 8.502, 21.831], [6.818, -0.637, 17.559], [6.726, 0.64, 19.479], [-0.203, 3.249, 21.832], [1.37, -0.332, 17.046], [4.654, 1.319, 13.471], [5.443, 4.295, 14.894], [3.922, 3.042, 14.343], [5.258, 1.389, 11.667], [9.442, 5.444, 15.142], [3.012, 7.401, 15.49], [2.817, 0.606, 13.616], [1.567, 5.539, 15.462], [9.814, 9.213, 14.302], [5.401, 4.252, 16.819], [7.762, 8.699, 13.645], [3.612, 6.992, 17.721], [0.303, 7.848, 10.157], [8.332, -0.67, 19.649], [9.913, 2.657, 11.556], [3.268, 1.825, 17.952], [7.102, 5.016, 14.1], [2.528, 4.486, 13.526], [8.532, 8.508, 16.017], [-0.233, 7.9, 13.053], [8.197, 0.483, 14.947], [0.065, 6.489, 11.647]]}, "notes_on_the_results": {"known_limit": "Where our DFT code holds a lanthanide's 4f shell in the core, it uses pslibrary's PAW files with an added f projector. That projector was set by agreement with VASP, so a repeat in VASP isn't wholly independent. "}, "run_times": ["melt and quench of 2 cells with the learned potential PET-MAD, 64 runs (167 atoms): 2,151 to 5,577 s each on 4 vCPUs (AMD EPYC, Intel Xeon).", "r²SCAN relaxation in our DFT code, 128 runs (167 atoms): 138 to 775 s each on 16 vCPUs (AMD EPYC, Intel Xeon).", "HSE06 single point in our DFT code, 4 runs (167 atoms): 468 to 963 s each on 16 vCPUs (AMD EPYC, Intel Xeon)."]}